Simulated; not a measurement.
{"reaction": "W(OH)5 → W(OH)4 + OH", "what": "Loss of OH from pentahydroxotungsten as a radical, in the gas", "ligands": {"OH": "hydroxo"}, "about": "Each species is calculated as one uncharged molecule in vacuum, in its lowest form found, whatever its form in a real solid, liquid or vapour. Molecules are chosen to fill series, and some have never been made.", "series": ["Loss of OH from M(OH)5 as a radical, in the gas", "Loss of X from WX5 as a radical, in the gas"], "method": {"program": "The DFT code, in Gaussian basis sets, with all electrons and scalar relativity (X2C).", "structures": "Shapes, conformers and spins were searched with the learned potential OrbMol-v2. The lowest few of each spin were then relaxed in PBE0-D3(BJ), which also gave the harmonic vibrations. That used x2c-TZVPPall on C and H, and the energies' basis on other atoms.", "energies": "Single points on those structures, each with a search for lower electronic states, in x2c-TZVPPall (quadruple zeta from K on) with added diffuse functions, and with no counterpoise correction. Open shells are unrestricted, and so is a singlet where that lowers it. Each species has the spin that is lowest in ωB97M-V, which is the main method. ωB97M(2) is a double hybrid. Its second-order term can fail badly for a partly filled d shell, above all in the first row.", "CCSD(T)": "On restricted Hartree–Fock orbitals, in x2c-TZVPPall, plus MP2's change on going to x2c-QZVPPall with added diffuse functions. Hf to Hg instead have cc-pwCVTZ-PP and cc-pwCVQZ-PP, with core potentials. The valence is correlated, with any shells just under it, and the rest is frozen. It isn't extrapolated to a complete basis.", "thermal_terms": "An ideal gas at 1 bar, of rigid rotors with PBE0-D3(BJ)'s unscaled harmonic vibrations. The entropy of modes under about 100 cm⁻¹ is damped by Grimme's formula. Only one conformer counts, so entropies and free energies of floppy molecules are rough. All the methods share these terms, and the spin–orbit shift.", "charges_and_bond_orders": "Intrinsic charges and spin populations come from the DFT code's own form of intrinsic atomic orbitals, and bond orders are Wiberg–Mayer indices in similar orbitals.", "spin_orbit_coupling": "Its shift is that of self-consistent two-component PBE0, in a triple-zeta basis with spin–orbit core potentials on heavy atoms. A light degenerate radical has its first-order lowering instead, and a free F, Cl or Br atom has its hydride's shift plus that lowering (an atom's from the DFT code's built-in PBE atom)."}, "check_against_measurements": "This reaction counts as unchecked, as the check had too few cases like it. On 30 measured transition metals' bond enthalpies (nearly all to F, Cl or methyl, and none of them to Zr or Hf), ωB97M-V is off by a mean of 18 kJ/mol (4.8%), and passes the marks that were set beforehand.", "check_of_the_search": "Of 139 random reactions that were searched again, with 2.5 times the effort and other random starts, 0 of 263 species and 2 of 32 saddles came out over 4 kJ/mol lower. The largest fall in a barrier was 41 kJ/mol (13%). The reaction enthalpies moved by a mean of 0.1 kJ/mol (0.04%). That leaves out 1 whose repeat hadn't ended.", "products_less_reactants": {"enthalpy_at_298_K_kJ_per_mol": {"ωB97M-V": 392.3, "PBE0-D3(BJ)": 396.8, "r²SCAN-D4": 405.4, "ωB97M(2)": 397.2, "CCSD(T)": 395.3}, "agreement": "The 5 values agree on its sign. They span 13 kJ/mol, or 3% of ωB97M-V's.", "its_parts_kJ_per_mol": {"ωB97M-V electronic energy": 408.6, "spin–orbit shift": -3.4, "PBE0-D3(BJ) zero-point energy": -20.0, "heating to 298 K": 7.1}, "PBE0-D3(BJ)_entropy_at_298_K_J_per_mol_K": 150, "ωB97M-V_Gibbs_energy_at_1_bar_kJ_per_mol": {"298 K": 348, "500 K": 316, "700 K": 284}, "D3(BJ)_dispersion's_part_of_PBE0's_value_kJ_per_mol": 5.5}, "the_broken_bond_in_PBE0-D3(BJ)": {"ligand": "OH", "distances_Å": {"W–O": 1.918}, "bond_order": 0.88, "relaxed_force_constant_N_per_m": 345, "ligand's_intrinsic_charge_e": -0.4, "ligand's_Bader_charge_e": -0.58, "electronic_energy_to_part_the_unrelaxed_fragments_kJ_per_mol": 504, "their_relaxation_afterwards_kJ_per_mol": {"the rest": -91, "the ligand": 0}}, "ceilings_on_the_rate": {"method": "A rough ceiling, as no path was searched: the equilibrium constant, times the rate at which the two products would rejoin if every collision of hard spheres 5 Å across did so, and at most kT/h. A barrier to rejoining, a change of spin or the need to line up makes the real rate lower, perhaps by powers of ten. It's the forward rate alone, in the high-pressure limit, so a small molecule at a reactor's pressure can be far slower, and a surface far faster. The rates aren't checked against measurements, and an error of 10 kJ/mol changes one 8-fold at 300 °C. The methods share their entropies, whose error can be tenfold too, and isn't in the spread.", "200 °C": {"log10_of_the_rate_per_s": {"ωB97M-V": -25.4, "PBE0-D3(BJ)": -25.9, "r²SCAN-D4": -26.8, "ωB97M(2)": -25.9, "CCSD(T)": -25.7}, "spread_across_methods_in_powers_of_ten": 1.4, "in_ωB97M-V": {"set_by": "the products' parting", "ΔH_kJ_per_mol": 394, "log10_of_the_prefactor_of_exp(−ΔH/RT)_per_s": 18.1}}, "300 °C": {"log10_of_the_rate_per_s": {"ωB97M-V": -17.8, "PBE0-D3(BJ)": -18.2, "r²SCAN-D4": -19.0, "ωB97M(2)": -18.3, "CCSD(T)": -18.1}, "spread_across_methods_in_powers_of_ten": 1.2, "in_ωB97M-V": {"set_by": "the products' parting", "ΔH_kJ_per_mol": 394, "log10_of_the_prefactor_of_exp(−ΔH/RT)_per_s": 18.1}}, "400 °C": {"log10_of_the_rate_per_s": {"ωB97M-V": -12.5, "PBE0-D3(BJ)": -12.9, "r²SCAN-D4": -13.5, "ωB97M(2)": -12.9, "CCSD(T)": -12.7}, "spread_across_methods_in_powers_of_ten": 1.0, "in_ωB97M-V": {"set_by": "the products' parting", "ΔH_kJ_per_mol": 393, "log10_of_the_prefactor_of_exp(−ΔH/RT)_per_s": 18.0}}}, "species": [{"species": "W(OH)5", "name": "pentahydroxotungsten", "formula": "H5O5W", "spin": "doublet", "⟨S²⟩_in_ωB97M-V": 0.753, "starts_relaxed": {"by the learned potential": 40, "by DFT, until clearly higher": 1}, "in_PBE0-D3(BJ)": {"bonds_to_the_centre": [{"ligand": "OH", "count": 4, "distances_Å": {"W–O": 1.915}, "bond_order": 0.89, "relaxed_force_constant_N_per_m": 368, "ligand's_intrinsic_charge_e": -0.39}, {"ligand": "OH", "count": 1, "distances_Å": {"W–O": 1.851}, "bond_order": 0.98, "relaxed_force_constant_N_per_m": 449, "ligand's_intrinsic_charge_e": -0.32}], "angles_degrees": {"O–W–O": [83, 84, 105, 107, 113, 134, 148]}, "centre's_charge_e": {"intrinsic": 1.9, "Bader": 2.83}, "centre's_intrinsic_spin_population": 0.93, "dipole_moment_D": 1.61, "highest_filled_level_eV": -5.63, "orbital_gap_eV": 4.06, "zero_point_energy_kJ_per_mol": 183.2, "entropy_at_298_K_J_per_mol_K": 398, "strongest_harmonic_infrared_bands_[cm⁻¹,km/mol]": [[567, 447], [657, 196], [847, 247], [893, 215], [3911, 232]], "atoms_Å": "W 0.000 0.000 0.000; O 0.345 -0.474 1.823; H 0.373 0.270 2.432; O -0.915 -1.676 -0.056; H -0.793 -2.192 0.748; O -1.285 0.493 -1.337; H -1.803 -0.243 -1.677; O 1.650 -0.045 -0.838; H 1.801 0.159 -1.762; O -0.420 1.711 0.737; H -1.001 2.228 0.170"}}, {"species": "W(OH)4", "name": "tetrahydroxotungsten", "formula": "H4O4W", "spin": "singlet", "spins_tried": ["singlet", "triplet"], "electronic_energies_of_other_low_spins_over_this_one_kJ_per_mol": {"triplet": {"ωB97M-V": 33.8, "PBE0-D3(BJ)": 25.4, "r²SCAN-D4": 30.5, "ωB97M(2)": 42.8}}, "starts_relaxed": {"by the learned potential": 74, "by DFT, until clearly higher": 4}, "in_PBE0-D3(BJ)": {"bonds_to_the_centre": [{"ligand": "OH", "count": 4, "distances_Å": {"W–O": 1.863}, "bond_order": 1.01, "relaxed_force_constant_N_per_m": 399, "ligand's_intrinsic_charge_e": -0.33}], "angles_degrees": {"O–W–O": [91, 96, 151]}, "centre's_charge_e": {"intrinsic": 1.31, "Bader": 2.26}, "dipole_moment_D": 0.01, "highest_filled_level_eV": -5.14, "orbital_gap_eV": 4.17, "zero_point_energy_kJ_per_mol": 140.7, "entropy_at_298_K_J_per_mol_K": 364, "strongest_harmonic_infrared_bands_[cm⁻¹,km/mol]": [[336, 202], [581, 467], [596, 440], [720, 93], [3955, 839]], "atoms_Å": "W 0.000 0.000 0.000; O 0.722 -0.045 -1.717; H 0.383 -0.467 -2.503; O 1.641 -0.459 0.754; H 2.094 -0.065 1.497; O -1.324 1.252 -0.390; H -1.242 2.194 -0.521; O -1.040 -0.749 1.353; H -1.228 -1.669 1.528"}}, {"species": "OH", "name": "hydroxyl radical", "formula": "HO", "smiles": "[OH]", "spin": "doublet", "⟨S²⟩_in_ωB97M-V": 0.753}], "run_times": ["search over shapes, conformers and spins, with the learned potential OrbMol-v2, 3 runs (2 to 11 atoms): 14 to 80 s each on 4 vCPUs (AMD EPYC, Intel Xeon).", "PBE0-D3(BJ) relaxations and vibrations, in the DFT code (11 atoms): 307 s on 8 vCPUs (AMD EPYC).", "single points in four functionals, with PBE0's charges and bond orders, in the DFT code (11 atoms): 159 s on 8 vCPUs (AMD EPYC).", "PBE0-D3(BJ) relaxations and vibrations, in the DFT code, 2 runs (2 to 9 atoms): 5 to 1,576 s each on 4 vCPUs (AMD EPYC).", "single points in four functionals, with PBE0's charges and bond orders, in the DFT code, 3 runs (2 to 9 atoms): 8 to 331 s each on 4 vCPUs (AMD EPYC).", "PBE0 single points without and with spin–orbit coupling, in the DFT code, 3 runs (2 to 11 atoms): 4 to 79 s each on 4 vCPUs (AMD EPYC).", "CCSD(T) in a triple-zeta basis, and MP2 in a quadruple-zeta one, in the DFT code, 2 runs (9 to 11 atoms): 81 to 760 s each on 16 vCPUs (AMD EPYC).", "CCSD(T) in a triple-zeta basis, and MP2 in a quadruple-zeta one, in the DFT code (2 atoms): 3 s on 4 vCPUs (AMD EPYC).", "PBE0-D3(BJ) single points of the two unrelaxed fragments, in the DFT code (9 atoms): 63 s on 4 vCPUs (AMD EPYC)."]}